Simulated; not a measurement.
{"series": "The resistance of grain boundaries in Co (fcc): the misorientation of the (310) twin, on other planes through [001]", "what_changes": "the plane's inclination to (310). A member keeps its usual name, which may be another description of the same boundary.", "about": "These values are gathered from the members' own records, and the series may have further members that aren't given here. A pair of members is compared in the methods that have both. The methods disagree on it if two put it in opposite orders, each by more than any stated margin, and it's otherwise too close to tell if one is within that margin. Signs are counted likewise. A percentage is null where the mean size is within the margin. Agreement between methods doesn't show that they're right.", "quantities": [{"quantity": "the specific resistance at 300 K, in fΩ m²", "methods_and_checks": ["The resistance leaves out the perfect crystals' ballistic one. In a magnet each spin's resistance is found alone, and the two are combined in parallel. This method missed its lab check. As a share of what measured polycrystals show for each boundary crossed, which is itself uncertain by up to twofold, the median resistance of clean coincidence boundaries was about 90% in Al, 20% in Cu and 20% in Ni. Against less certain measurements it was about 50% in Au and 80% in Mo. Aluminium's coherent twin resisted 9 times as much as in its one measurement, in each of two programs. Earlier studies by this method missed too, as real boundaries in bulk metals resisted more than the calculated ones."], "members": [{"member": "Σ5 (310)[001] symmetric tilt boundary, at 0°"}, {"member": "Σ5 (430)/(100)[001] asymmetric tilt boundary, at 18.4°"}, {"member": "Σ5 (210)[001] symmetric tilt boundary, at 45°"}]}]}